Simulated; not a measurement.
{"formula": "MgCo2Si", "space_group": "P4/mmm", "property": "surface energy and work function", "of": {"face": "(1 0 0)", "terminations": ["MgSi, with 2 Co at 1.39 Å beneath it as cut", "2 Co, with MgSi at 1.39 Å beneath it as cut"]}, "method": {"name": "r²SCAN on a slab", "program": "dft", "known_error": "In our r²SCAN tests on four faces of Fe and Ni, work functions were 0.25 to 1.0 eV too low, and Fe's mean surface energy matched measurement; other magnets' are untested."}, "notes": ["The slab was started in the crystal's magnetic order, and no other was tried at the face.", "The surface stress is rough: in our test on one face of a metal, it went from 0.8 to 1.9 N/m with the mesh and the thickness.", "The moments are sizes, for each element's outermost atoms, however deep those lie. Each is within a sphere whose radius is about 0.4 of its atom's shortest bond, so a change in that bond at the face changes the value by that alone.", "The cut breaks 23.6 Co–Si (2.35 Å), 23.6 Mg–Co (2.63 Å), 11.8 Co–Co (2.78 Å) and 5.9 Mg–Mg (2.78 Å) bonds per nm², for the two new faces together.", "The slab's two sides differ, so its energy and stress are their means, and any pair of numbers is in the order of the terminations.", "The slab is bare and stoichiometric. A learned potential (PET-OMat) chose its cut and starting positions, from which r²SCAN relaxed it, with its middle held. A reconstruction may have been missed, and no other thickness was tried.", "The remaining notes are on the crystal's structure and ground state.", "r²SCAN puts the magnetic metals Cr, Fe and Co too low in energy beside many of their compounds, so one that has been made can seem unstable, most of all where that element is among its competing phases.", "r²SCAN can give a metal moments that are too large, or that the real one lacks, and can choose the wrong order."], "values": {"mean_surface_energy_J_per_m2": 2.43, "work_function_eV": [3.41, 4.49], "mean_tensile_surface_stress_averaged_over_directions_N_per_m": 1.0, "outer_atoms_move_out_from_slab_middle_A": [{"Mg": 0.07, "Si": -0.08}, {"Co": 0.05}], "moment_within_spheres_of_topmost_atoms_μB": [{"Co": 0.89}, {"Co": 1.81}], "their_moment_within_spheres_in_the_crystal_μB": [{"Co": 0.65}, {"Co": 0.65}]}, "structure": {"cell": {"a": 2.782, "c": 6.083}, "sites": [["Mg", "1a", 0, 0, 0], ["Co", "2h", 0.5, 0.5, 0.288], ["Si", "1b", 0, 0, 0.5]], "relaxed_in": "r²SCAN", "starting_structure": "a calculated one from the Alexandria database", "slab": {"atoms": 32, "thickness_A": 11.1, "surface_cell": {"a": 5.56, "b": 6.08, "gamma": 90.0}}}, "ground_state": {"method": "r²SCAN", "program": "dft", "energy_above_hull_meV_per_atom": 60, "magnetic_order": "antiferromagnetic"}, "notes_on_the_results": {"notes": ["Another cut of this face gives 2.2 J/m².", "Another cut of this face gives 2.28 J/m²."]}, "run_times": {"this_property": ["The learned potential PET-OMat, first guess at the structure, which DFT may not use (8 atoms): 9 s on 4 vCPUs (Intel Xeon).", "The learned potential PET-OMat, screening and relaxations of candidate slabs, 3 runs (at most 96 atoms): from 23 s (1 face) to 2.7 min (14 faces) on 16 vCPUs, summing to 3.5 min.", "r²SCAN relaxation in a fixed cell, 6 runs (spin-polarised, cell with vacuum): from 18 s (16 atoms, 100 k-points, 4 steps) to 81 s (32 atoms, 42 k-points, 5 steps) on 16 vCPUs (AMD EPYC), summing to 4.9 min.", "r²SCAN single point, 9 runs (spin-polarised): from 11 s (8 atoms, 2,156 k-points) to 94 s (32 atoms, 90 k-points, cell with vacuum) on 16 vCPUs (AMD EPYC), summing to 6.2 min.", "Together these used 3.9 vCPU-hours.", "These runs were for 6 cuts of its faces together."]}}